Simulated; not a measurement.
{"formula": "BiTeCl", "space_group": "P6_3mc", "property": "the gap, split-off energies, and Rashba and valley splittings of an insulator", "method": {"name": "a study of the band edges with spin–orbit coupling, starting from the crystal as relaxed in r²SCAN+rVV10", "program": "dft", "settings": {"functional": "r2SCAN"}, "run_in": "r²SCAN with spin–orbit coupling", "as_run": ["The DFT code calculated the crystal again in r²SCAN with spin–orbit coupling, self-consistently and with no atom moved."], "in_general": "The DFT code finds the band edges self-consistently with spin–orbit coupling, on the ground state's structure. A Rashba or other linear coefficient is half the slope at which the spins' branches part, from where time reversal joins them. In r²SCAN, split-off energies lie typically 5% under the measurements in Carrier and Wei (arXiv:cond-mat/0403409). One giant Rashba splitting matches Sakano's photoemission (arXiv:1205.3005). The gaps are too narrow. The DFT code gives the levels and spins. Our own scripts take their differences and slopes, and take the crystal field out of a split-off energy by Hopfield's model."}, "notes": ["The DFT code calculated the crystal again in r²SCAN with spin–orbit coupling, self-consistently and with no atom moved."], "structure": {"cell": {"a": 4.257, "c": 12.628}, "sites": [["Bi", "2b", "1/3", "2/3", 0], ["Te", "2b", "1/3", "2/3", 0.3619], ["Cl", "2a", 0, 0, 0.1324]], "relaxed_in": "r²SCAN+rVV10", "starting_structure": "a calculated one from the Materials Project"}, "values": {"band_gap_with_spin–orbit_coupling_in_r²SCAN_in_eV": 0.61, "split-off_energy_of_the_valence_edge_in_r²SCAN_in_eV": null, "spin_splitting_at_the_valence_edge_in_r²SCAN_in_meV": 161, "linear_coefficient_of_the_valence_edge's_spin_splitting_in_r²SCAN_in_eV_Å": null, "share_of_Rashba's_pattern_in_the_valence_edge's_spins_in_r²SCAN_in_%": null, "share_of_the_valence_edge's_spins_on_one_axis_in_r²SCAN_in_%": null, "overall_share_of_the_valence_edge's_spins_on_one_axis_in_r²SCAN_in_%": null, "split-off_energy_of_the_conduction_edge_in_r²SCAN_in_eV": null, "spin_splitting_at_the_conduction_edge_in_r²SCAN_in_meV": 103, "linear_coefficient_of_the_conduction_edge's_spin_splitting_in_r²SCAN_in_eV_Å": 1.77, "share_of_Rashba's_pattern_in_the_conduction_edge's_spins_in_r²SCAN_in_%": 100, "share_of_the_conduction_edge's_spins_on_one_axis_in_r²SCAN_in_%": 50, "overall_share_of_the_conduction_edge's_spins_on_one_axis_in_r²SCAN_in_%": 50, "valley_splitting_of_the_valence_edge_in_r²SCAN_in_meV": 0}, "notes_on_the_results": {"notes": ["Band gap with the coupling: 0.61 eV, indirect, from a point near k = (0.03, 0.02, 0) to a point near k = (0.01, 0.01, 0), against 1.54 eV without it. At the conduction edge's k-point the direct gap is only 35 meV wider. Here k is in the reciprocal axes of the conventional cell.", "Without the coupling, neither edge is a threefold level that lies clear of the other bands, so no split-off energy is given.", "Spins at the valence edge: the band's two branches lie 161 meV apart. The edge lies 0.067 Å⁻¹ from Γ, where time reversal makes them meet, and 97 meV higher than the band there. The mean of the two branches is higher at the edge too, and without the coupling the edge already lies 0.09 Å⁻¹ from Γ. So it has been moved by something besides the splitting, and no linear coefficient describes it. Close to Γ the band's branches part by 2αk, with α of 1.96 eV Å across [0 0 1] and next to nothing along it, which doesn't count as the edge's.", "Spins at the conduction edge: the band's two branches lie 103 meV apart. The edge lies 0.031 Å⁻¹ from Γ, where time reversal makes them meet, and 28 meV lower than the band there. Near Γ they part by 2αk, with a linear coefficient α of 1.77 eV Å across [0 0 1] and next to nothing along it. The spins circle round the point at right angles to k, in Rashba's pattern. Their component along any one axis makes up at most 50% of their squared length, with each direction of k weighted by its splitting squared. Rashba's pattern makes up 100% of the spins' squared length, with the same weights."]}, "run_times": {"this_calculation": ["r²SCAN single point, 2 runs (6 atoms): 6 s (54 k-points) and 10 s (243 k-points) on 4 vCPUs (AMD EPYC).", "r²SCAN single point with band energies, 4 runs (6 atoms, 54 k-points): from 7 s (bands at 3 k-points) to 11 s (bands at 48 k-points) on 4 vCPUs (AMD EPYC), summing to 36 s.", "r²SCAN+SOC single point with band energies (6 atoms, 54 k-points, with a search for the band edges over many further k-points): 12 s on 16 vCPUs (AMD EPYC).", "Together these used 6.7 vCPU-minutes."]}}